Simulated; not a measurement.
{"formula": "Y5PtAg4", "space_group": "P4/mmm", "property": "orbital make-up of the electronic states", "method": {"name": "r²SCAN, with Löwdin's projections of the states", "program": "our DFT code", "known_error": "In our tests on 61 crystals, our DFT code and VASP agreed within 0.05 eV on a centre and 1 point on a share nine times in ten, but another choice of orbitals often changes a share by 10 to 60% of itself, and typically moves a centre by 0.1 eV, or by 0.3 for an early metal's d and 0.7 for a metal's p."}, "notes": ["Our DFT code projects the states on free atoms' orbitals, made orthogonal by Löwdin's method, and our own script averages over energy, so counts and shares are approximate.", "A shell's centre is the mean energy of the middle 80% of its filled states, over all its element's atoms, and its marks are the means around their 10% and 90% points. Its count includes its share of the bonds, so a formally empty shell has one too.", "Energies are from the Fermi level, and states are counted down to −12 eV, or −17 for Y 4d. A shell may have gaps between its marks, so its centre is a mean and needn't be a level. Weight in a distant band can pull a mark far out, and the centre too.", "Densities of states are of both spins, and are converged to about 5%, except beside narrow peaks and in dips. Those at the Fermi level are averaged over about 0.1 eV, so beside a steep edge they take in its tail.", "The rest of the states lies in shells that aren't named, such as most elements' outer s, or in no orbital, as between the atoms. Most metals' empty p shells aren't projected on, so their neighbours' counts and shares take in part of that weight.", "The d shell of Y is wide enough to take in part of the neighbours' states, so its weight in the filled states and at the Fermi level can be too high.", "These states are calculated without spin–orbit coupling, which would split Pt 5d."], "structure": {"cell": {"a": 3.58, "c": 18.147}, "sites": [["Y", "1a", 0, 0, 0], ["Y", "2g", 0, 0, 0.2033], ["Y", "2g", 0, 0, 0.4084], ["Pt", "1d", 0.5, 0.5, 0.5], ["Ag", "2h", 0.5, 0.5, 0.1013], ["Ag", "2h", 0.5, 0.5, 0.3037]], "relaxed_in": "r²SCAN", "starting_structure": "a calculated one from the Alexandria database"}, "values": {"filled_shells": {"Y 4d": {"electrons_per_atom": 2.1, "centre_eV": -2.1, "lower_mark_eV": -5.2, "upper_mark_eV": -0.3}, "Pt 5d": {"electrons_per_atom": 9.0, "centre_eV": -3.43, "lower_mark_eV": -4.2, "upper_mark_eV": -2.3}, "Ag 4d": {"electrons_per_atom": 9.7, "centre_eV": -5.23, "lower_mark_eV": -5.6, "upper_mark_eV": -4.7}}, "states_at_the_fermi_level_per_eV_per_atom": 0.6, "mean_states_per_eV_per_atom_in_ranges_from_the_fermi_level": {"−1.5 to 0 eV": 0.54, "−0.3 to 0 eV": 0.67, "0 to 0.3 eV": 0.59, "0 to 1.5 eV": 0.81}, "shares_at_the_fermi_level_percent": {"Y 4d": 64, "Ag 4d": 4, "Pt 5d": 4, "the rest": 28}, "states_at_the_fermi_level_per_eV_per_atom_of_its_element": {"Y 4d": 0.77, "Pt 5d": 0.22, "Ag 4d": 0.061}}, "ground_state": {"method": "r²SCAN", "program": "our DFT code", "energy_above_hull_meV_per_atom": 15, "magnetic_order": "none"}, "notes_on_the_results": {"notes": ["Within 1.5 eV of the Fermi level the density of states, per eV and atom and averaged over about 0.1 eV, is highest (1.41) at +0.65 eV. It stays above half of that from +0.38 to +0.93 eV. Within 1.5 eV of the Fermi level it is lowest (0.22) at the lower end of that range."]}, "run_times": {"this_property": ["Our DFT code, r²SCAN single point with density of states (10 atoms, 300 k-points, 1,296-point k-mesh for the density of states): 19 s on 16 vCPUs (AMD EPYC)."]}}